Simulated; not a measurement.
{"formula": "Ba2TiS4", "space_group": "P2_1/m", "property": "band gap", "method": {"name": "HSE06, without phonons or spin–orbit coupling, but for the values that name the coupling", "program": "dft", "known_error": "In our tests on 150 semiconductors to which it gave 1 to 4 eV, HSE06 missed the measured gap by 0.3 eV on average, and was up to about 1 eV too narrow in ionic ones."}, "notes": ["HSE06's band edges were sought on its k-mesh, at points where the ground state's bands lie at or near their edges, and where its own levels pointed to a narrower gap. So a place that symmetry doesn't fix is usually taken from those bands, and is only rough.", "Coordinates of k are in the reciprocal axes of the conventional cell."], "structure": {"cell": {"a": 6.809, "b": 6.763, "c": 8.972, "beta": 109.54}, "sites": [["Ba", "2e", 0.2054, 0.25, 0.0388], ["Ba", "2e", 0.299, 0.25, 0.5794], ["Ti", "2e", 0.791, 0.25, 0.2116], ["S", "2e", 0.5777, 0.25, 0.3582], ["S", "2e", 0.63, 0.25, 0.9462], ["S", "4f", -0.0097, 0.0059, 0.7241]], "relaxed_in": "r²SCAN+rVV10", "starting_structure": "a calculated one from the Alexandria database"}, "values": {"band_gap_eV": 3.3, "gap_type": "indirect, but nearly direct", "valence_top_at": "near k = (0.43, 0, 0.25)", "conduction_bottom_at": "zone-boundary point k = (0.5, 0, 0)", "least_direct_gap_eV": 3.32, "least_direct_gap_at": "zone-boundary point k = (0.5, 0, 0)", "band_gap_with_spin_orbit_eV": 3.3}, "ground_state": {"method": "r²SCAN+rVV10", "program": "dft", "energy_above_hull_meV_per_atom": 0, "band_gap_eV": 2.63, "magnetic_order": "none"}, "notes_on_the_results": {"notes": ["At their nearest, the two edges' k-points lie 0.18 Å⁻¹ apart.", "Spin–orbit coupling doesn't change the gap in r²SCAN on this structure, and so is taken not to change HSE06's."]}, "run_times": {"this_property": ["HSE06 single point with band energies (14 atoms, 24 k-points, bands at 7 k-points): 17 s on 16 vCPUs (AMD EPYC).", "r²SCAN single point, 2 runs (14 atoms): 12 s (24 k-points) and 25 s (96 k-points) on 4 vCPUs (AMD EPYC).", "r²SCAN single point with band energies, 3 runs (14 atoms, 24 k-points): from 9 s (bands at 50 k-points) to 17 s (bands at 86 k-points) on 16 vCPUs (AMD EPYC), summing to 36 s.", "r²SCAN single point with band energies (14 atoms, 24 k-points, bands at 10 k-points): 15 s on 4 vCPUs (AMD EPYC).", "r²SCAN+SOC single point with band energies (14 atoms, 24 k-points, with a search for the band edges over many further k-points): 24 s on 16 vCPUs (AMD EPYC).", "Together these used 24 vCPU-minutes.", "Of these, the runs added for a study of the band edges with spin–orbit coupling (methods run: r²SCAN, r²SCAN+SOC) used 19 vCPU-minutes.", "A calculation may also rest on runs that weren't added for it."]}}